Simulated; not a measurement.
{"formula": "K3Ag3Ta2Se8", "space_group": "C2/c", "property": "orbital make-up of the electronic states", "method": {"name": "r²SCAN+rVV10, with Löwdin's projections of the states", "program": "our DFT code", "known_error": "In our tests on 61 crystals, our DFT code and VASP agreed within 0.05 eV on a centre and 1 point on a share nine times in ten, but another choice of orbitals often changes a share by 10 to 60% of itself, and typically moves a centre by 0.1 eV, or by 0.3 for an early metal's d and 0.7 for a metal's p."}, "notes": ["Our DFT code projects the states on free atoms' orbitals, made orthogonal by Löwdin's method, and our own script averages over energy, so counts and shares are approximate.", "A shell's centre is the mean energy of the middle 80% of its filled states, over all its element's atoms, and its marks are the means around their 10% and 90% points. Its count includes its share of the bonds, so a formally empty shell has one too.", "Energies are from the valence-band top, and states are counted down to −12 eV, or −17 for K 3p, Ta 5d and Se 4p. A shell may have gaps between its marks, so its centre is a mean and needn't be a level. Weight in a distant band can pull a mark far out, and the centre too.", "The shares of the highest filled and the lowest empty state are means over any states that are degenerate with them. Those within 0.3 eV can differ, since a flatter band nearby can outweigh that state.", "The rest of the states lies in shells that aren't named, such as most elements' outer s, or in no orbital, as between the atoms. Most metals' empty p shells aren't projected on, so their neighbours' counts and shares take in part of that weight.", "These states are calculated without spin–orbit coupling, which would split Se 4p and Ta 5d.", "The remaining notes are on the crystal's structure and ground state.", "r²SCAN+rVV10 puts Cu's and Ag's filled d levels too high, so such a compound's gap is typically 0.6 to 1.1 eV too narrow, and can close."], "values": {"filled_shells": {"K 3p": {"electrons_per_atom": 6.0, "centre_eV": -13.72, "lower_mark_eV": -13.9, "upper_mark_eV": -13.5}, "Ag 4d": {"electrons_per_atom": 9.8, "centre_eV": -3.77, "lower_mark_eV": -4.7, "upper_mark_eV": -1.8}, "Ta 5d": {"electrons_per_atom": 3.8, "centre_eV": null, "lower_mark_eV": null, "upper_mark_eV": -1.7}, "Se 4p": {"electrons_per_atom": 4.7, "centre_eV": -2.34, "lower_mark_eV": -4.4, "upper_mark_eV": -0.6}}, "shares_within_0.3_eV_of_the_valence_band_top_percent": {"Se 4p": 80, "Ag 4d": 17, "Ta 5d": 1, "the rest": 3}, "shares_within_0.3_eV_of_the_conduction_band_bottom_percent": {"Ta 5d": 56, "Se 4p": 29, "Ag 4d": 2, "the rest": 13}, "shares_of_the_highest_filled_state_percent": {"Se 4p": 80, "Ag 4d": 17, "the rest": 2}, "shares_of_the_lowest_empty_state_percent": {"Ta 5d": 53, "Se 4p": 28, "Ag 4d": 2, "the rest": 17}}, "structure": {"cell": {"a": 25.008, "b": 6.076, "c": 14.309, "beta": 119.59}, "sites": [["K", "4a", 0, 0, 0], ["K", "8f", 0.1944, 0.4214, 0.1085], ["Ag", "4e", 0, 0.6918, 0.25], ["Ag", "8f", 0.1299, 0.1942, 0.2929], ["Ta", "8f", 0.1292, 0.3058, 0.7827], ["Se", "8f", 0.0462, 0.4678, 0.1487], ["Se", "8f", 0.0983, 0.0941, 0.8935], ["Se", "8f", 0.1603, 0.076, 0.6809], ["Se", "8f", 0.2174, 0.4812, 0.4016]], "relaxed_in": "r²SCAN+rVV10", "starting_structure": "a measured one from the Crystallography Open Database"}, "ground_state": {"method": "r²SCAN+rVV10", "program": "our DFT code", "energy_above_hull_meV_per_atom": 0, "magnetic_order": "none"}, "notes_on_the_results": {"notes": ["Part of Ta 5d lies far down, among the s bands, which pull its lower mark down to −8.1 eV, and can pull its centre too, which comes out at −2.84 eV, so neither is given as a value.", "The highest energy at which K 3p holds most of the states is −13.57 eV, and the next band begins 0.30 eV above that."]}, "run_times": {"this_property": ["Our DFT code, r²SCAN+rVV10 single point with density of states (32 atoms, 5×5×5 k-mesh, 10×10×10 k-mesh for the density of states): 12 min on 16 vCPUs (AMD EPYC)."]}}